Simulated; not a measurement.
{"series": "Layers of Mo(Cp)* (Cp is cyclopentadienyl, C5H5), on the faces of conductors", "what_changes": "the face", "about": "These values are gathered from the members' own records, and the series may have further members that aren't given here. A pair of members is compared in the methods that have both. The methods disagree on it if two put it in opposite orders, each by more than any stated margin, and it's otherwise too close to tell if one is within that margin. Signs are counted likewise. A percentage is null where the mean size is within the margin. Agreement between methods doesn't show that they're right.", "quantities": [{"quantity": "the rise in the mean energy of a copy from a lone one to 1.5 a nm², with the layer's energy taken as linear between the calculated counts, in eV", "methods_and_checks": ["Plane-wave PAW DFT. rev-vdW-DF2 made the structures and vibrations, from starts that learned potentials proposed, and r²SCAN+rVV10, optB88-vdW and RPBE are single points on those structures. optB88-vdW is close kin to rev-vdW-DF2, so their agreement shows little. RPBE has no dispersion, so it binds large fragments too weakly, to the slab and to each other. A star marks what is adsorbed. Energies are electronic, with no zero-point energy unless they say so. PET-MAD ran with D3 dispersion. Each layer is the lowest that was found with every copy whole and touching the slab, and with no atom of the slab over about 1.8 Å from its site. It has to repeat with the cell, so an order that doesn't fit is missed. Copies may not come within bonding distance, of about 1.25 single bonds, except by metal, Si or B atoms, or as bare P. Nothing here tests a layer against breaking up, or against a compound of the film. Against the 7 densest layers seen in vacuum on Ru and Rh, the mean absolute error was 0.10 of a layer (17% of the mean size) in rev-vdW-DF2, 0.14 (23%) in r²SCAN+rVV10, 0.10 (17%) in optB88-vdW and 0.08 (14%) in RPBE. Ours end where one more molecule binds by under 30 kT, partly at assumed temperatures, and Cl's and Br's were 56% and 31% too dense in rev-vdW-DF2, though slow sticking may limit the measured ones. Against 2 measured falls of binding with coverage on Ru, the mean absolute error was 0.18 eV (41% of the mean size) in rev-vdW-DF2, 0.15 (34%) in r²SCAN+rVV10, 0.18 (40%) in optB88-vdW and 0.07 (16%) in RPBE. So rev-vdW-DF2 met our pass mark (20% in the layers, and 0.2 eV and 50% in the falls). No measured case was of a large ligand, or on Mo or a compound."], "members": [{"member": "Mo(110)", "r²SCAN+rVV10": -0.6, "optB88-vdW": -0.53, "RPBE": -0.26}, {"member": "Mo(111)", "rev-vdW-DF2": 0.08, "r²SCAN+rVV10": 0.08, "optB88-vdW": 0.09, "RPBE": 0.26}, {"member": "Mo(321)", "rev-vdW-DF2": -0.14, "r²SCAN+rVV10": -0.17, "optB88-vdW": -0.11, "RPBE": 0.06}, {"member": "Mo₃Si(110)", "rev-vdW-DF2": 0.08, "r²SCAN+rVV10": 0.08, "optB88-vdW": 0.07, "RPBE": 0.11}, {"member": "Mo₅Si₃(110)", "note": "Its own record lists doubts.", "rev-vdW-DF2": 0.04, "r²SCAN+rVV10": 0.03, "optB88-vdW": 0.03, "RPBE": 0.09}, {"member": "hexagonal MoSi₂(10-11)", "note": "Its own record lists doubts.", "rev-vdW-DF2": 0.07, "r²SCAN+rVV10": 0.07, "optB88-vdW": 0.07, "RPBE": 0.15}, {"member": "tetragonal MoSi₂(110)", "rev-vdW-DF2": -0.33, "r²SCAN+rVV10": -0.35, "optB88-vdW": -0.28, "RPBE": -0.05}, {"member": "tetragonal MoSi₂(112)", "rev-vdW-DF2": -0.04, "r²SCAN+rVV10": -0.03, "optB88-vdW": -0.05, "RPBE": 0.01}, {"member": "β-Mo₂N(001)", "rev-vdW-DF2": -0.25, "r²SCAN+rVV10": -0.17, "optB88-vdW": -0.17, "RPBE": 0.13}]}]}